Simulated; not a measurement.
{"formula": "YbAs", "space_group": "Fm-3m", "property": "stiffness", "units": {"bulk modulus": "GPa", "isotropic shear modulus": "GPa", "isotropic Young's modulus": "GPa", "elastic constant C₁₁": "GPa", "elastic constant C₁₂": "GPa", "elastic constant C₁₃": "GPa", "elastic constant C₃₃": "GPa", "elastic constant C₄₄": "GPa", "elastic constant C₆₆": "GPa"}, "notes": ["The starting structure is a measured one from the Crystallography Open Database, with 2 atoms in the primitive cell.", "A method without structure_from relaxed the crystal itself. Its time sums all of its runs on this crystal, with any search of magnetic orders. A method with structure_from starts from that ground state, whose runs its time leaves out, and so does one with relaxed_again_from, which then relaxes the crystal by its own method. Runs on elements and free atoms, which many crystals share, are mostly left out too. Machines differ, so like runs' times can differ severalfold. K-points are counted before symmetry."], "calculated": {"the local density approximation": [{"method": "LDA", "program": "our DFT code", "structure_from": "LDA", "calculation": "small strains", "values": {"bulk modulus": 71.4, "isotropic shear modulus": 36.8, "isotropic Young's modulus": 94.3, "isotropic Poisson's ratio": 0.28, "elastic constant C₁₁": 185, "elastic constant C₁₂": 14.5, "elastic constant C₁₃": 14.5, "elastic constant C₃₃": 185, "elastic constant C₄₄": 19.3, "elastic constant C₆₆": 19.3}, "vCPU_hours": 0.12, "longest_run": "Our DFT code, LDA relaxation in a fixed cell for the elastic constants (2 atoms, 21×21×21 k-mesh, 1 step): 14 s on 16 vCPUs (AMD EPYC)"}], "GGAs": [{"method": "AM05", "program": "VASP 6.6.1", "structure_from": "AM05", "calculation": "small strains", "values": {"bulk modulus": 63.1, "isotropic shear modulus": 32.5, "isotropic Young's modulus": 83.2, "isotropic Poisson's ratio": 0.28, "elastic constant C₁₁": 162, "elastic constant C₁₂": 13.5, "elastic constant C₁₃": 13.5, "elastic constant C₃₃": 162, "elastic constant C₄₄": 17.2, "elastic constant C₆₆": 17.2}}, {"method": "BLYP", "program": "our DFT code", "structure_from": "BLYP", "calculation": "small strains", "values": {"bulk modulus": 51.3, "isotropic shear modulus": 26.6, "isotropic Young's modulus": 68.1, "isotropic Poisson's ratio": 0.279, "elastic constant C₁₁": 118, "elastic constant C₁₂": 18.2, "elastic constant C₁₃": 18.2, "elastic constant C₃₃": 118, "elastic constant C₄₄": 17.1, "elastic constant C₆₆": 17.1}, "vCPU_hours": 0.071, "longest_run": "Our DFT code, BLYP relaxation in a fixed cell for the elastic constants (2 atoms, 20×20×20 k-mesh, 1 step): 10 s on 16 vCPUs (AMD EPYC)"}, {"method": "PBE", "program": "our DFT code", "structure_from": "PBE", "calculation": "small strains", "values": {"bulk modulus": 58.1, "isotropic shear modulus": 29.1, "isotropic Young's modulus": 74.8, "isotropic Poisson's ratio": 0.286, "elastic constant C₁₁": 143, "elastic constant C₁₂": 15.8, "elastic constant C₁₃": 15.8, "elastic constant C₃₃": 143, "elastic constant C₄₄": 16.2, "elastic constant C₆₆": 16.2}, "vCPU_hours": 0.11, "longest_run": "Our DFT code, PBE relaxation in a fixed cell for the elastic constants (2 atoms, 20×20×20 k-mesh, 1 step): 15 s on 16 vCPUs (AMD EPYC)"}, {"method": "PBEsol", "program": "our DFT code", "structure_from": "PBEsol", "calculation": "small strains", "values": {"bulk modulus": 65.3, "isotropic shear modulus": 33.2, "isotropic Young's modulus": 85.3, "isotropic Poisson's ratio": 0.282, "elastic constant C₁₁": 167, "elastic constant C₁₂": 14.4, "elastic constant C₁₃": 14.4, "elastic constant C₃₃": 167, "elastic constant C₄₄": 17.6, "elastic constant C₆₆": 17.6}, "vCPU_hours": 0.08, "longest_run": "Our DFT code, PBEsol relaxation in a fixed cell for the elastic constants (2 atoms, 20×20×20 k-mesh, 1 step): 10 s on 16 vCPUs (AMD EPYC)"}, {"method": "revPBE", "program": "our DFT code", "structure_from": "revPBE", "calculation": "small strains", "values": {"bulk modulus": 53.6, "isotropic shear modulus": 26.8, "isotropic Young's modulus": 68.9, "isotropic Poisson's ratio": 0.286, "elastic constant C₁₁": 130, "elastic constant C₁₂": 15.7, "elastic constant C₁₃": 15.7, "elastic constant C₃₃": 130, "elastic constant C₄₄": 15.3, "elastic constant C₆₆": 15.3}, "vCPU_hours": 0.076, "longest_run": "Our DFT code, revPBE relaxation in a fixed cell for the elastic constants (2 atoms, 20×20×20 k-mesh, 1 step): 10 s on 16 vCPUs (AMD EPYC)"}, {"method": "RPBE", "program": "our DFT code", "structure_from": "RPBE", "calculation": "small strains", "values": {"bulk modulus": 52.2, "isotropic shear modulus": 26.0, "isotropic Young's modulus": 66.9, "isotropic Poisson's ratio": 0.286, "elastic constant C₁₁": 125, "elastic constant C₁₂": 15.7, "elastic constant C₁₃": 15.7, "elastic constant C₃₃": 125, "elastic constant C₄₄": 15.0, "elastic constant C₆₆": 15.0}, "vCPU_hours": 0.084, "longest_run": "Our DFT code, RPBE relaxation in a fixed cell for the elastic constants (2 atoms, 20×20×20 k-mesh, 1 step): 12 s on 16 vCPUs (Intel Xeon)"}], "GGAs with dispersion forces": [{"method": "BEEF-vdW", "program": "VASP 6.6.1", "structure_from": "BEEF-vdW", "calculation": "small strains", "values": {"bulk modulus": 51.6, "isotropic shear modulus": 25.7, "isotropic Young's modulus": 66.1, "isotropic Poisson's ratio": 0.286, "elastic constant C₁₁": 128, "elastic constant C₁₂": 13.6, "elastic constant C₁₃": 13.6, "elastic constant C₃₃": 128, "elastic constant C₄₄": 14.1, "elastic constant C₆₆": 14.1}}, {"method": "optB86b-vdW", "program": "VASP 6.6.1", "structure_from": "optB86b-vdW", "calculation": "small strains", "values": {"bulk modulus": 63.4, "isotropic shear modulus": 32.5, "isotropic Young's modulus": 83.3, "isotropic Poisson's ratio": 0.281, "elastic constant C₁₁": 160, "elastic constant C₁₂": 14.8, "elastic constant C₁₃": 14.8, "elastic constant C₃₃": 160, "elastic constant C₄₄": 17.6, "elastic constant C₆₆": 17.6}}, {"method": "optB88-vdW", "program": "VASP 6.6.1", "structure_from": "optB88-vdW", "calculation": "small strains", "values": {"bulk modulus": 61.5, "isotropic shear modulus": 31.5, "isotropic Young's modulus": 80.7, "isotropic Poisson's ratio": 0.282, "elastic constant C₁₁": 152, "elastic constant C₁₂": 16.3, "elastic constant C₁₃": 16.3, "elastic constant C₃₃": 152, "elastic constant C₄₄": 17.7, "elastic constant C₆₆": 17.7}}, {"method": "PBE+D3", "program": "our DFT code", "structure_from": "PBE+D3", "calculation": "small strains", "values": {"bulk modulus": 64.4, "isotropic shear modulus": 32.9, "isotropic Young's modulus": 84.4, "isotropic Poisson's ratio": 0.282, "elastic constant C₁₁": 169, "elastic constant C₁₂": 12.0, "elastic constant C₁₃": 12.0, "elastic constant C₃₃": 169, "elastic constant C₄₄": 16.7, "elastic constant C₆₆": 16.7}, "vCPU_hours": 0.16, "longest_run": "Our DFT code, PBE+D3 relaxation in a fixed cell for the elastic constants (2 atoms, 20×20×20 k-mesh, 1 step): 23 s on 16 vCPUs (Intel Xeon)"}, {"method": "rev-vdW-DF2", "program": "VASP 6.6.1", "structure_from": "rev-vdW-DF2", "calculation": "small strains", "values": {"bulk modulus": 62.3, "isotropic shear modulus": 32.1, "isotropic Young's modulus": 82.3, "isotropic Poisson's ratio": 0.28, "elastic constant C₁₁": 157, "elastic constant C₁₂": 14.9, "elastic constant C₁₃": 14.9, "elastic constant C₃₃": 157, "elastic constant C₄₄": 17.7, "elastic constant C₆₆": 17.7}}, {"method": "revPBE+D3", "program": "our DFT code", "structure_from": "revPBE+D3", "calculation": "small strains", "values": {"bulk modulus": 65.4, "isotropic shear modulus": 34.1, "isotropic Young's modulus": 87.2, "isotropic Poisson's ratio": 0.278, "elastic constant C₁₁": 179, "elastic constant C₁₂": 8.4, "elastic constant C₁₃": 8.4, "elastic constant C₃₃": 179, "elastic constant C₄₄": 16.4, "elastic constant C₆₆": 16.4}, "vCPU_hours": 0.076, "longest_run": "Our DFT code, revPBE+D3 relaxation in a fixed cell for the elastic constants (2 atoms, 20×20×20 k-mesh, 1 step): 9 s on 16 vCPUs (Intel Xeon)"}, {"method": "rVV10", "program": "VASP 6.6.1", "structure_from": "rVV10", "calculation": "small strains", "values": {"bulk modulus": 59.6, "isotropic shear modulus": 30.5, "isotropic Young's modulus": 78.1, "isotropic Poisson's ratio": 0.282, "elastic constant C₁₁": 146, "elastic constant C₁₂": 16.5, "elastic constant C₁₃": 16.5, "elastic constant C₃₃": 146, "elastic constant C₄₄": 17.5, "elastic constant C₆₆": 17.5}}, {"method": "vdW-DF-cx", "program": "VASP 6.6.1", "structure_from": "vdW-DF-cx", "calculation": "small strains", "values": {"bulk modulus": 66.2, "isotropic shear modulus": 33.4, "isotropic Young's modulus": 85.8, "isotropic Poisson's ratio": 0.284, "elastic constant C₁₁": 168, "elastic constant C₁₂": 15.2, "elastic constant C₁₃": 15.2, "elastic constant C₃₃": 168, "elastic constant C₄₄": 17.7, "elastic constant C₆₆": 17.7}}, {"method": "vdW-DF2", "program": "VASP 6.6.1", "structure_from": "vdW-DF2", "calculation": "small strains", "values": {"bulk modulus": 50.5, "isotropic shear modulus": 26.2, "isotropic Young's modulus": 66.9, "isotropic Poisson's ratio": 0.279, "elastic constant C₁₁": 116, "elastic constant C₁₂": 17.9, "elastic constant C₁₃": 17.9, "elastic constant C₃₃": 116, "elastic constant C₄₄": 16.7, "elastic constant C₆₆": 16.7}}, {"method": "vdW-DF3-opt2", "program": "VASP 6.6.1", "structure_from": "vdW-DF3-opt2", "calculation": "small strains", "values": {"bulk modulus": 63.2, "isotropic shear modulus": 32.7, "isotropic Young's modulus": 83.6, "isotropic Poisson's ratio": 0.28, "elastic constant C₁₁": 160, "elastic constant C₁₂": 14.9, "elastic constant C₁₃": 14.9, "elastic constant C₃₃": 160, "elastic constant C₄₄": 17.9, "elastic constant C₆₆": 17.9}}], "meta-GGAs": [{"method": "OFR2", "program": "VASP 6.6.1", "structure_from": "OFR2", "calculation": "small strains", "values": {"bulk modulus": 66.3, "isotropic shear modulus": 36.6, "isotropic Young's modulus": 92.7, "isotropic Poisson's ratio": 0.267, "elastic constant C₁₁": 167, "elastic constant C₁₂": 15.8, "elastic constant C₁₃": 15.8, "elastic constant C₃₃": 167, "elastic constant C₄₄": 21.4, "elastic constant C₆₆": 21.4}}, {"method": "revTPSS", "program": "VASP 6.6.1", "structure_from": "revTPSS", "calculation": "small strains", "values": {"bulk modulus": 62.9, "isotropic shear modulus": 34.1, "isotropic Young's modulus": 86.6, "isotropic Poisson's ratio": 0.271, "elastic constant C₁₁": 166, "elastic constant C₁₂": 11.5, "elastic constant C₁₃": 11.5, "elastic constant C₃₃": 166, "elastic constant C₄₄": 18.3, "elastic constant C₆₆": 18.3}}, {"method": "SCAN", "program": "VASP 6.6.1", "structure_from": "SCAN", "calculation": "small strains", "values": {"bulk modulus": 66.2, "isotropic shear modulus": 34.5, "isotropic Young's modulus": 88.2, "isotropic Poisson's ratio": 0.278, "elastic constant C₁₁": 162, "elastic constant C₁₂": 18.3, "elastic constant C₁₃": 18.3, "elastic constant C₃₃": 162, "elastic constant C₄₄": 20.1, "elastic constant C₆₆": 20.1}}]}, "without_a_value": [{"methods": ["small strains, on r²SCAN in our DFT code", "small strains, on r²SCAN+rVV10 in our DFT code", "small strains, on r²SCAN+D3 in our DFT code", "small strains, on r²SCAN+D4 in our DFT code", "small strains, on r²SCAN in VASP"], "why": "It ran, and gave no value of this that we count. Its report says: Stiffness: no reliable result. The energy jumps in a strained cell, as it does where the electrons end in another state, so the stresses give no reliable elastic constants."}, {"methods": ["small strains, on LAK in VASP", "small strains, on MS2 in VASP"], "why": "Our set-up doesn't run it: It has no ground state to start from. The electrons settled in another state when the bands were calculated."}, {"methods": ["small strains in HSE06, on HSE06 in our DFT code"], "why": "It ran, and gave no value of this that we count. Its report says: There are no reliable elastic constants in HSE06. The different strains' stresses disagree too much to give reliable elastic constants."}, {"methods": ["small strains in HSE06, on HSE06+D3 in our DFT code", "small strains in a hybrid, on HSEsol in our DFT code", "small strains in a hybrid, on r²SCANh in our DFT code"], "why": "It gave no result. The electrons did not reach self-consistency."}, {"methods": ["small strains in a hybrid, on PBE0 in our DFT code"], "why": "It ran, and gave no value of this that we count. Its report says: There are no reliable elastic constants in PBE0. The stiffness against some strain depends too strongly on the k-mesh."}, {"methods": ["small strains in a hybrid, on B3LYP in our DFT code"], "why": "It ran, and gave no value of this that we count. Its report says: There are no reliable elastic constants in B3LYP. The stiffness against some strain depends too strongly on the k-mesh."}, {"methods": ["small strains in a hybrid, on r²SCAN0 in our DFT code"], "why": "It ran, and gave no value of this that we count. Its report says: There are no reliable elastic constants in r²SCAN0. A strained cell lies 51.7 meV per atom lower than it would if its stress were linear in the strain, so the stresses give no reliable elastic constants. That can happen where a strain lets an open shell's orbitals or spins settle into another state, or where the crystal is near an instability."}]}